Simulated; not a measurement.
{"formula": "BaCaPd2", "space_group": "R-3m", "property": "electric field gradients and quadrupole couplings", "method": {"name": "r²SCAN", "program": "our DFT code", "known_error": "In our tests on 74 crystals, 83 quadrupole couplings of various elements lay typically 10% from the measured ones, and within 25% four times in five, though small ones can be far off."}, "notes": ["The gradients are for atoms at rest. Vzz is the tensor's principal value of largest size. A coupling is the size of eQVzz/h, for the isotope's tabulated quadrupole moment Q (Stone, IAEA, INDC(NDS)-0833, 2021).", "The gradient at Pd is what is left of large parts that cancel. In our repeats of gradients over 0.3 × 10²¹ V/m² that passed our other checks, our DFT code's and VASP's sizes differed by over a quarter at 3 of 36 sites of Pd and 12 of 55 of Pt."], "caution": "Some of these results are doubtful; see the notes after them.", "structure": {"cell": {"a": 4.852, "c": 16.389}, "sites": [["Ba", "3a", 0, 0, 0], ["Ca", "3b", 0, 0, 0.5], ["Pd", "6c", 0, 0, 0.2074]], "relaxed_in": "r²SCAN", "starting_structure": "a calculated one from the Alexandria database"}, "values": {"sites": {"Ba": {"Vzz_1e21_V_per_m2": -4.84, "asymmetry": 0.0, "Vzz_axis": "along c (towards a neighbouring Pd)", "isotope": "137Ba", "quadrupole_coupling_size_MHz": 27.6, "highest_NQR_line_MHz": 13.8}, "Ca": {"Vzz_1e21_V_per_m2": 4.79, "asymmetry": 0.0, "isotope": "43Ca", "quadrupole_coupling_size_MHz": 4.73, "highest_NQR_line_MHz": 1.01}, "Pd": {"Vzz_1e21_V_per_m2": -0.17, "asymmetry": 0.0, "isotope": "105Pd", "quadrupole_coupling_size_MHz": 2.7, "highest_NQR_line_MHz": 0.809}}}, "ground_state": {"method": "r²SCAN", "program": "our DFT code", "energy_above_hull_meV_per_atom": 93, "magnetic_order": "none"}, "notes_on_the_results": {"notes": ["At Ca and Pd, a coarser mesh of k-points may change the gradient by up to a quarter, or by 0.04 × 10²¹ V/m² where it is small."]}, "run_times": {"this_property": ["Our DFT code, r²SCAN single point with electric field gradients, 2 runs (4 atoms): 18 s (4,500 k-points) and 21 s (11,664 k-points) on 16 vCPUs (Intel Xeon)."]}}